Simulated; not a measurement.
{"formula": "Sr2Sn3O8", "space_group": "P6_3mc", "property": "infrared spectrum", "method": {"name": "r²SCAN, from the harmonic vibrations at Γ and the Born charges", "program": "dft", "known_error": "In our tests of r²SCAN on 200 measured infrared and Raman lines of 41 crystals, half of the frequencies were within 1.6% and nine in ten within 7%, soft ones worst, but no intensity was compared with a measurement."}, "notes": ["By symmetry, the optical modes are 13E2, seen in Raman spectra alone; 9A1 + 12E1, seen in both Raman and infrared spectra; and 3A2 + 10B1 + 3B2, seen in neither.", "Only a few kinds of bond are examined in naming a mode's motion, so it may also stretch others.", "The lines are at their harmonic, transverse frequencies. Stability away from Γ wasn't calculated. Intensities are areas, averaged over directions and for a mole of the formula as it's written. A relative one has the largest as 100, and is null where symmetry forbids the line. Brackets give the direction of the field that is absorbed. Only the main shares of the kinetic energy are given.", "The values leave out spin–orbit coupling.", "The remaining notes are on the crystal's structure and ground state.", "The gap in r²SCAN is typically 20 to 30% too narrow, by our tests."], "caution": "The crystal's structure or ground state is in some doubt; see the notes after the results.", "structure": {"cell": {"a": 6.429, "c": 11.265}, "sites": [["Sr", "2b", "1/3", "2/3", 0], ["Sr", "2b", "1/3", "2/3", 0.3971], ["Sn", "6c", 0.1644, 0.8356, 0.6816], ["O", "2a", 0, 0, 0.083], ["O", "2b", "1/3", "2/3", 0.7815], ["O", "6c", 0.1568, 0.8432, 0.2706], ["O", "6c", 0.4758, 0.5242, 0.5818]], "relaxed_in": "r²SCAN", "starting_structure": "a calculated one from the Alexandria database"}, "values": {"infrared_active_lines": 21, "strongest_line_cm-1": 383, "its_intensity_km_per_mol": 2555, "total_intensity_km_per_mol": 7686, "highest_polar_longitudinal_frequency_cm-1": 654, "lines": [{"frequency_cm-1": 47, "symmetry": "E2", "relative_intensity": null, "raman_active": true, "kinetic_energy": "Sn 67%, O 20%"}, {"frequency_cm-1": 103, "symmetry": "E2", "relative_intensity": null, "raman_active": true, "kinetic_energy": "Sr 79%"}, {"frequency_cm-1": 105, "symmetry": "B1", "relative_intensity": null, "raman_active": false, "kinetic_energy": "Sn 74%, O 23%"}, {"frequency_cm-1": 113, "symmetry": "A2", "relative_intensity": null, "raman_active": false, "kinetic_energy": "Sn 89%"}, {"frequency_cm-1": 114, "symmetry": "B2", "relative_intensity": null, "raman_active": false, "kinetic_energy": "Sn 90%"}, {"frequency_cm-1": 120, "symmetry": "E1 (⊥ c)", "relative_intensity": 2, "raman_active": true, "kinetic_energy": "Sr 51%, Sn 38%"}, {"frequency_cm-1": 127, "symmetry": "E1 (⊥ c)", "relative_intensity": 0, "raman_active": true, "kinetic_energy": "Sn 61%, Sr 33%"}, {"frequency_cm-1": 133, "symmetry": "E2", "relative_intensity": null, "raman_active": true, "kinetic_energy": "Sn 51%, Sr 32%, O 16%"}, {"frequency_cm-1": 133, "symmetry": "A1 (∥ c)", "relative_intensity": 1, "raman_active": true, "kinetic_energy": "Sr 86%"}, {"frequency_cm-1": 139, "symmetry": "B1", "relative_intensity": null, "raman_active": false, "kinetic_energy": "Sr 95%"}, {"frequency_cm-1": 144, "symmetry": "E2", "relative_intensity": null, "raman_active": true, "kinetic_energy": "Sn 53%, Sr 43%"}, {"frequency_cm-1": 155, "symmetry": "E1 (⊥ c)", "relative_intensity": 0, "raman_active": true, "kinetic_energy": "Sr 64%, Sn 29%"}, {"frequency_cm-1": 173, "symmetry": "A1 (∥ c)", "relative_intensity": 11, "raman_active": true, "kinetic_energy": "Sr 77%"}, {"frequency_cm-1": 186, "symmetry": "B1", "relative_intensity": null, "raman_active": false, "kinetic_energy": "Sr 96%"}, {"frequency_cm-1": 217, "symmetry": "E2", "relative_intensity": null, "raman_active": true, "kinetic_energy": "O 84%"}, {"frequency_cm-1": 220, "symmetry": "E1 (⊥ c)", "relative_intensity": 11, "raman_active": true, "kinetic_energy": "O 83%"}, {"frequency_cm-1": 247, "symmetry": "E1 (⊥ c)", "relative_intensity": 5, "raman_active": true, "kinetic_energy": "Sn 65%, O 24%"}, {"frequency_cm-1": 251, "symmetry": "E2", "relative_intensity": null, "raman_active": true, "kinetic_energy": "Sn 63%, O 20%, Sr 17%"}, {"frequency_cm-1": 283, "symmetry": "B1", "relative_intensity": null, "raman_active": false, "kinetic_energy": "Sn 53%, O 46%"}, {"frequency_cm-1": 289, "symmetry": "A1 (∥ c)", "relative_intensity": 0, "raman_active": true, "kinetic_energy": "Sn 58%, O 38%"}, {"frequency_cm-1": 303, "symmetry": "E1 (⊥ c)", "relative_intensity": 6, "raman_active": true, "kinetic_energy": "O 91%"}, {"frequency_cm-1": 312, "symmetry": "E2", "relative_intensity": null, "raman_active": true, "kinetic_energy": "O 91%"}, {"frequency_cm-1": 339, "symmetry": "E2", "relative_intensity": null, "raman_active": true, "kinetic_energy": "O 92%", "motion": "stretches Sn–O"}, {"frequency_cm-1": 342, "symmetry": "E1 (⊥ c)", "relative_intensity": 54, "raman_active": true, "kinetic_energy": "O 92%", "motion": "stretches Sn–O"}, {"frequency_cm-1": 347, "symmetry": "B1", "relative_intensity": null, "raman_active": false, "kinetic_energy": "O 56%, Sn 43%"}, {"frequency_cm-1": 347, "symmetry": "B2", "relative_intensity": null, "raman_active": false, "kinetic_energy": "O 100%", "motion": "stretches Sn–O"}, {"frequency_cm-1": 350, "symmetry": "A2", "relative_intensity": null, "raman_active": false, "kinetic_energy": "O 100%", "motion": "stretches Sn–O"}, {"frequency_cm-1": 352, "symmetry": "A1 (∥ c)", "relative_intensity": 1, "raman_active": true, "kinetic_energy": "O 53%, Sn 44%"}, {"frequency_cm-1": 383, "symmetry": "E2", "relative_intensity": null, "raman_active": true, "kinetic_energy": "O 82%, Sn 18%", "motion": "stretches Sn–O"}, {"frequency_cm-1": 383, "symmetry": "E1 (⊥ c)", "relative_intensity": 100, "raman_active": true, "kinetic_energy": "O 83%, Sn 17%", "motion": "stretches Sn–O"}, {"frequency_cm-1": 415, "symmetry": "B1", "relative_intensity": null, "raman_active": false, "kinetic_energy": "O 93%"}, {"frequency_cm-1": 415, "symmetry": "A1 (∥ c)", "relative_intensity": 9, "raman_active": true, "kinetic_energy": "O 91%"}, {"frequency_cm-1": 451, "symmetry": "A1 (∥ c)", "relative_intensity": 4, "raman_active": true, "kinetic_energy": "O 93%"}, {"frequency_cm-1": 477, "symmetry": "A1 (∥ c)", "relative_intensity": 26, "raman_active": true, "kinetic_energy": "O 87%", "motion": "stretches Sn–O"}, {"frequency_cm-1": 479, "symmetry": "E2", "relative_intensity": null, "raman_active": true, "kinetic_energy": "O 98%", "motion": "stretches Sn–O"}, {"frequency_cm-1": 480, "symmetry": "A2", "relative_intensity": null, "raman_active": false, "kinetic_energy": "O 89%", "motion": "stretches Sn–O"}, {"frequency_cm-1": 481, "symmetry": "B2", "relative_intensity": null, "raman_active": false, "kinetic_energy": "O 90%", "motion": "stretches Sn–O"}, {"frequency_cm-1": 483, "symmetry": "E1 (⊥ c)", "relative_intensity": 4, "raman_active": true, "kinetic_energy": "O 98%", "motion": "stretches Sn–O"}, {"frequency_cm-1": 485, "symmetry": "B1", "relative_intensity": null, "raman_active": false, "kinetic_energy": "O 97%"}, {"frequency_cm-1": 512, "symmetry": "E1 (⊥ c)", "relative_intensity": 20, "raman_active": true, "kinetic_energy": "O 93%", "motion": "stretches Sn–O"}, {"frequency_cm-1": 515, "symmetry": "E2", "relative_intensity": null, "raman_active": true, "kinetic_energy": "O 93%", "motion": "stretches Sn–O"}, {"frequency_cm-1": 521, "symmetry": "B1", "relative_intensity": null, "raman_active": false, "kinetic_energy": "O 93%", "motion": "stretches Sn–O"}, {"frequency_cm-1": 538, "symmetry": "E2", "relative_intensity": null, "raman_active": true, "kinetic_energy": "O 92%", "motion": "stretches Sn–O"}, {"frequency_cm-1": 538, "symmetry": "E1 (⊥ c)", "relative_intensity": 30, "raman_active": true, "kinetic_energy": "O 92%", "motion": "stretches Sn–O"}, {"frequency_cm-1": 583, "symmetry": "E2", "relative_intensity": null, "raman_active": true, "kinetic_energy": "O 99%", "motion": "stretches Sn–O"}, {"frequency_cm-1": 584, "symmetry": "E1 (⊥ c)", "relative_intensity": 0, "raman_active": true, "kinetic_energy": "O 100%", "motion": "stretches Sn–O"}, {"frequency_cm-1": 600, "symmetry": "A1 (∥ c)", "relative_intensity": 13, "raman_active": true, "kinetic_energy": "O 97%", "motion": "stretches Sn–O"}, {"frequency_cm-1": 631, "symmetry": "B1", "relative_intensity": null, "raman_active": false, "kinetic_energy": "O 97%", "motion": "stretches Sn–O"}, {"frequency_cm-1": 632, "symmetry": "A1 (∥ c)", "relative_intensity": 2, "raman_active": true, "kinetic_energy": "O 99%", "motion": "stretches Sn–O"}, {"frequency_cm-1": 650, "symmetry": "B1", "relative_intensity": null, "raman_active": false, "kinetic_energy": "O 91%", "motion": "stretches Sn–O"}]}, "ground_state": {"method": "r²SCAN", "program": "dft", "energy_above_hull_meV_per_atom": 126, "magnetic_order": "none"}, "notes_on_the_results": {"notes": ["The Born charges, as means over directions and each element's atoms, are 2.51 for Sr, 3.68 for Sn and −2.01 for O. A line's dipole needn't follow from the mean Born charges, since their principal values run from 2.18 to 3.26 for Sr, from 2.35 to 4.89 for Sn and from −2.39 to −1.18 for O.", "The remaining notes are on the crystal's structure and ground state.", "Another structure of this formula, one built by analogy in space group C2/m, lies 106 meV per atom below the crystal."]}, "run_times": {"this_property": ["r²SCAN DFPT Γ-point phonons, permittivity and Born charges with their ground state (26 atoms, 75 k-points, further k-points of its own for the field's response): 2.0 min on 16 vCPUs (AMD EPYC)."]}}